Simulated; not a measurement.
{"material": "W(110) on ZnAl₂O₄(001) (spinel structure)", "family": "metal films on oxides and halides", "design": {"metal": "W(110)", "substrate": "ZnAl2O4(001)"}, "interface": "W(110) on ZnAl₂O₄(001) (spinel structure)", "metal_structure": "bcc", "model": "A clean film on a clean face, at 0 K. It is strained to a common cell with at least six of its atoms to a layer, and never to a smaller one or a multiple of that, even where the two lattices match, so it usually meets the face at many different sites. The work of adhesion is the work to part them, or twice the metal's surface energy if that is less. The contact angle follows from it by the Young–Dupré equation.", "method": "r²SCAN+rVV10 with PAW at 450 eV, in the DFT code. The learned potential PET-MAD searched for the face's reconstruction and the film's placing, and DFT relaxed the lowest that it found, with the ceramic's lower half held and the film's outer layers rigid. There is no dipole correction. Each material's crystal and surface energy, and an insulator's band edges, were calculated once beforehand, and aren't among this design's timed runs.", "check_against_measurements": {"summary": "The work of adhesion was compared with published wetting, mostly read at second hand (Harding 1970, Ogino 1973, Li 1992, Gladkikh 2015, and others). Nearly all is of liquid drops, whose works were divided by 0.78, the median ratio of the liquids' measured tensions to the calculated surface energies. On 46 pairs, changes were 0.73 J/m² off, against 0.84 for predicting none, but changes of substrate alone were no better than predicting none, and Fe, Co and Ni on silica came out about 1 J/m² too low. So the least change is supported only for a change of metal. A single contact angle, fitted to all pairs, does better, at 0.60. Pairs that reacted in the laboratory were left out, though some are allowed here, such as Ti on MgO. The angle was not scored, and the height and the barrier are unchecked. Three pairs that were found later, on Y₂O₃ and BaTiO₃, were missed by 0.4 to 0.6 J/m², and leave those figures nearly as they are. Only 16 of the listed crystals were compared, so the rest are unchecked, as are films of Sb, Bi and compounds.", "properties": {"work of adhesion": {"bar": "missed, with an error in a change of 0.73 J/m² where at most 0.45 was allowed, and 73% of signs right where 80% were needed", "least_change_taken_as_resolved": "0.8 J/m²"}}, "failed": {"a work of adhesion's change between two substrates": "an error in a change of 0.68 J/m², against a bar of 0.45 and 0.60 for predicting no change"}}, "warnings": ["This face is polar, so half of its outermost plane was moved to the slab's other side. A real one may be compensated otherwise."], "work_of_adhesion_J_per_m2": 1.22, "work_to_part_J_per_m2": 1.22, "work_to_part_before_sides_relax_J_per_m2": 1.68, "work_to_part_by_PET_MAD_J_per_m2": 0.75, "given_back_as_sides_relax_J_per_m2": {"film": 0.13, "ceramic": 0.34}, "contact_angle_degrees": 134, "metal_surface_energy_J_per_m2": 3.91, "ceramic_surface_energy_mean_of_both_faces_J_per_m2": 1.85, "first_layer_above_highest_ceramic_atom_angstrom": 2.28, "first_layer_to_nearest_ceramic_atom": {"W–Zn": {"least_angstrom": 2.69, "mean_angstrom": 3.39, "film_atoms": 9, "film_atoms_near_the_least": 4, "near_means_within_angstrom": 0.35}, "W–O": {"least_angstrom": 2.27, "mean_angstrom": 2.75, "film_atoms": 9, "film_atoms_near_the_least": 4, "near_means_within_angstrom": 0.35}, "W–Al": {"least_angstrom": 2.84, "mean_angstrom": 3.18, "film_atoms": 9, "film_atoms_near_the_least": 6, "near_means_within_angstrom": 0.35}}, "in_the_top_angstrom_of_a_cell_of_the_bare_face": "8 O, 2 Zn and 4 Al", "area_angstrom2": 65.0, "film_principal_strains": [0.0411, -0.0184], "angle_as_laid_between_film_shortest_in_plane_bond_and_face_shortest_repeat_degrees": 0.0, "k_mesh": [3, 3, 1], "electron_barrier_with_HSE06_edges_eV": 2.58, "ceramic_HSE06_gap_on_its_mesh_eV": 6.05, "barrier_range_over_the_middle_atoms_eV": 1.07, "barrier_definition": "The bulk's HSE06 conduction edge, lined up on the electrostatic potential at the slab's middle atoms, less the slab's r²SCAN+rVV10 Fermi level. The range is the span of those atoms' line-ups. That span is between single sites of a thin, relaxed slab, and isn't the mean's error. In 173 test designs the innermost atoms alone moved the mean by at most about 0.25 eV.", "bulk_HSE06_and_r2SCAN_edges_seconds_on_16_CPUs": 11, "structure_relaxed_by_PET_MAD": {"cell_angstrom": [[5.701, 5.701, 0.0], [-5.701, 5.701, 0.0], [0.0, 0.0, 26.473]], "elements": ["Zn", "O", "O", "O", "O", "Al", "Al", "Al", "Al", "O", "O", "O", "O", "Zn", "Zn", "O", "O", "O", "O", "Al", "Al", "Al", "Al", "O", "O", "O", "O", "Zn", "Zn", "O", "O", "O", "O", "Al", "Al", "Al", "Al", "O", "O", "O", "O", "Zn", "Zn", "O", "O", "O", "O", "Al", "Al", "Al", "Al", "O", "O", "O", "O", "Zn", "W", "W", "W", "W", "W", "W", "W", "W", "W", "W", "W", "W", "W", "W", "W", "W", "W", "W", "W", "W", "W", "W", "W", "W", "W", "W", "W", "W", "W", "W", "W", "W", "W", "W", "W", "W"], "positions_angstrom": [[-1.383, 1.423, 5.756], [-0.003, 11.272, 5.501], [0.003, 5.433, 5.569], [-0.006, 8.817, 5.57], [0.001, 2.979, 5.5], [-1.391, 9.946, 5.832], [-1.383, 4.301, 5.815], [1.389, 4.306, 5.831], [1.381, 9.949, 5.815], [2.937, 5.52, 5.778], [-2.939, 5.522, 5.758], [2.761, 3.028, 5.777], [-2.764, 3.028, 5.759], [1.392, 1.43, 5.75], [-0.0, 7.126, 6.504], [1.598, 4.288, 7.665], [-4.108, 4.261, 7.643], [4.101, 4.26, 7.666], [-1.594, 4.288, 7.643], [-2.833, 8.549, 7.783], [2.829, 8.551, 7.751], [2.831, 5.701, 7.784], [-2.83, 5.699, 7.75], [-1.552, 7.122, 7.805], [4.068, 7.128, 7.784], [-4.069, 7.121, 7.783], [1.55, 7.128, 7.806], [-0.0, 9.976, 8.729], [-0.0, 4.276, 8.729], [-2.851, 8.346, 9.704], [2.848, 8.429, 9.624], [-2.851, 5.832, 9.654], [2.849, 5.895, 9.681], [-4.282, 7.12, 9.657], [1.424, 7.118, 9.69], [-1.419, 7.116, 9.703], [-1.426, 1.413, 9.653], [-0.002, 2.694, 9.83], [0.004, 8.402, 9.854], [0.065, 0.146, 9.843], [-0.058, 5.838, 9.868], [2.888, 5.899, 11.965], [-2.877, 4.257, 10.813], [-1.269, 7.207, 11.678], [-1.268, 1.389, 11.532], [1.261, 1.501, 11.685], [1.273, 7.079, 11.566], [0.095, 11.418, 11.721], [-0.04, 5.693, 11.738], [0.049, 8.54, 11.734], [-0.094, 2.849, 11.703], [1.244, 4.301, 11.968], [1.264, 9.932, 12.024], [-1.179, 10.038, 12.05], [-1.274, 4.256, 11.986], [2.815, 2.938, 11.718], [4.284, 9.724, 14.184], [2.954, 7.212, 14.412], [7.286, 10.321, 14.167], [2.321, 11.64, 14.385], [1.156, 9.131, 14.319], [5.524, 12.338, 14.452], [6.091, 7.754, 14.429], [-0.972, 10.942, 14.317], [3.601, 14.152, 14.418], [5.805, 10.039, 16.494], [4.536, 7.514, 16.516], [3.267, 4.977, 16.515], [3.906, 11.918, 16.504], [2.65, 9.419, 16.512], [1.378, 6.873, 16.519], [2.006, 13.869, 16.508], [0.745, 11.29, 16.505], [-0.521, 8.804, 16.532], [4.221, 9.73, 18.737], [2.954, 7.196, 18.737], [7.388, 10.363, 18.737], [2.321, 11.63, 18.737], [1.054, 9.096, 18.737], [5.488, 12.264, 18.737], [6.122, 7.83, 18.737], [-0.846, 10.997, 18.737], [3.588, 14.164, 18.737], [5.805, 10.047, 20.972], [4.538, 7.513, 20.972], [3.271, 4.979, 20.972], [3.905, 11.947, 20.972], [2.638, 9.413, 20.972], [1.371, 6.88, 20.972], [2.004, 13.847, 20.972], [0.738, 11.313, 20.972], [-0.529, 8.78, 20.972]]}, "structure_relaxed_by_DFT": {"cell_angstrom": [[5.701, 5.701, 0.0], [-5.701, 5.701, 0.0], [0.0, 0.0, 26.473]], "elements": ["Zn", "O", "O", "O", "O", "Al", "Al", "Al", "Al", "O", "O", "O", "O", "Zn", "Zn", "O", "O", "O", "O", "Al", "Al", "Al", "Al", "O", "O", "O", "O", "Zn", "Zn", "O", "O", "O", "O", "Al", "Al", "Al", "Al", "O", "O", "O", "O", "Zn", "Zn", "O", "O", "O", "O", "Al", "Al", "Al", "Al", "O", "O", "O", "O", "Zn", "W", "W", "W", "W", "W", "W", "W", "W", "W", "W", "W", "W", "W", "W", "W", "W", "W", "W", "W", "W", "W", "W", "W", "W", "W", "W", "W", "W", "W", "W", "W", "W", "W", "W", "W", "W"], "positions_angstrom": [[-1.383, 1.423, 5.756], [-0.003, 11.272, 5.501], [0.003, 5.433, 5.569], [-0.006, 8.817, 5.57], [0.001, 2.979, 5.5], [-1.391, 9.946, 5.832], [-1.383, 4.301, 5.815], [1.389, 4.306, 5.831], [1.381, 9.949, 5.815], [2.937, 5.52, 5.778], [-2.939, 5.522, 5.758], [2.761, 3.028, 5.777], [-2.764, 3.028, 5.759], [1.392, 1.43, 5.75], [-0.0, 7.126, 6.504], [1.598, 4.288, 7.665], [-4.108, 4.261, 7.643], [4.101, 4.26, 7.666], [-1.594, 4.288, 7.643], [-2.833, 8.549, 7.783], [2.829, 8.551, 7.751], [2.831, 5.701, 7.784], [-2.83, 5.699, 7.75], [-1.552, 7.122, 7.805], [4.068, 7.128, 7.784], [-4.069, 7.121, 7.783], [1.55, 7.128, 7.806], [0.0, 9.976, 8.729], [0.0, 4.276, 8.729], [-2.857, 8.352, 9.678], [2.841, 8.425, 9.618], [-2.86, 5.832, 9.644], [2.845, 5.893, 9.662], [-4.286, 7.12, 9.659], [1.419, 7.111, 9.69], [-1.428, 7.116, 9.705], [-1.435, 1.41, 9.659], [-0.008, 2.688, 9.815], [-0.0, 8.398, 9.834], [0.059, 0.147, 9.831], [-0.063, 5.844, 9.851], [2.875, 5.946, 12.024], [-2.881, 4.251, 10.821], [-1.299, 7.221, 11.645], [-1.272, 1.392, 11.525], [1.262, 1.499, 11.672], [1.253, 7.078, 11.56], [0.09, 11.419, 11.692], [-0.052, 5.679, 11.711], [0.031, 8.54, 11.696], [-0.093, 2.865, 11.68], [1.243, 4.294, 11.908], [1.242, 9.917, 11.992], [-1.193, 10.045, 12.038], [-1.275, 4.266, 11.947], [2.806, 3.004, 11.679], [4.283, 9.728, 14.197], [2.969, 7.214, 14.393], [7.325, 10.322, 14.173], [2.353, 11.637, 14.354], [1.151, 9.139, 14.282], [5.568, 12.321, 14.415], [6.101, 7.768, 14.382], [-0.948, 10.937, 14.295], [3.617, 14.138, 14.373], [5.823, 10.044, 16.464], [4.554, 7.51, 16.482], [3.271, 4.963, 16.484], [3.917, 11.936, 16.484], [2.671, 9.437, 16.484], [1.397, 6.892, 16.487], [2.027, 13.854, 16.484], [0.753, 11.294, 16.48], [-0.503, 8.805, 16.498], [4.235, 9.732, 18.705], [2.968, 7.198, 18.705], [7.402, 10.365, 18.705], [2.335, 11.632, 18.705], [1.068, 9.098, 18.705], [5.502, 12.265, 18.705], [6.136, 7.831, 18.705], [-0.832, 10.998, 18.705], [3.602, 14.166, 18.705], [5.819, 10.048, 20.94], [4.552, 7.515, 20.94], [3.285, 4.981, 20.94], [3.919, 11.949, 20.94], [2.652, 9.415, 20.94], [1.385, 6.881, 20.94], [2.018, 13.849, 20.94], [0.752, 11.315, 20.94], [-0.515, 8.782, 20.94]]}, "run_times": ["search of a film's placings with PET-MAD (92 atoms): 72 s on 16 vCPUs (AMD EPYC).", "r²SCAN+rVV10 relaxation of a slab, 5 runs (36 to 92 atoms): 35 to 154 s each on 16 vCPUs (AMD EPYC, Intel Xeon).", "r²SCAN+rVV10 levels of a slab (92 atoms): 45 s on 16 vCPUs (Intel Xeon)."]}